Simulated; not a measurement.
{"formula": "VMo2Se2S4", "space_group": "P3m1", "property": "refractive index and optical absorption", "method": {"name": "r²SCAN+rVV10 by independent particles, moved to HSE06's gap, without excitons, local fields, phonons or spin–orbit coupling", "program": "dft", "known_error": "We have no test on magnets, and in our tests on 54 other crystals with direct gaps over 1.2 eV, it missed the refractive index measured below the gap by 3% on average."}, "notes": ["In a magnet one shift for all transitions is crude, and those within an ion's own shell, which colour many such crystals, are missing. Local fields would lower the index and the absorption most for light polarised perpendicular to its layers. In our tests on four layered semiconductors, that index less the one within the layers was 0.2 to 0.6 too high, so a large birefringence may be half the real one, and a small one many times too small or of the wrong sign.", "HSE06 can open a false gap in a magnetic chalcogenide, pnictide or intermetallic compound of V, Cr, Fe, Co or Ni that is really a metal, or make a real gap far too wide: in one of our tests three times the measured one.", "The onsets share the error of HSE06's gap. In our tests on 44 magnetic insulators of 3d metals, HSE06 missed the measured gap, mostly an edge of absorption, by 0.7 eV on average, and was usually too wide.", "The remaining notes are on the crystal's structure and ground state.", "r²SCAN+rVV10 can choose the wrong magnetic order, or give one to a crystal that really has none."], "caution": "Some of these results are doubtful; see the notes after them.", "values": {"refractive_index_at_long_wavelengths": 3.52, "electronic_permittivity": 12.4, "refractive_index_at_589_nm": 4.24, "refractive_index_at_589_nm_by_polarisation": {"across c": 4.67, "along c": 3.23}, "birefringence_at_long_wavelengths": 0.876, "birefringence_at_589_nm": 1.435, "abbe_number": null, "onset_of_direct_absorption_at_1_per_μm_eV": 1.38, "onset_above_band_gap_eV": 0.5, "onset_of_direct_absorption_at_10_per_μm_eV": 1.4, "direct_absorption_at_589_nm_per_μm": 13, "efficiency_of_an_ideal_solar_cell_0.5_μm_thick_by_direct_absorption_percent": 18.0}, "structure": {"cell": {"a": 3.217, "c": 19.426}, "sites": [["V", "1a", 0, 0, 0], ["Mo", "1a", 0, 0, 0.3549], ["Mo", "1b", "1/3", "2/3", 0.6732], ["Se", "1b", "1/3", "2/3", 0.083], ["Se", "1b", "1/3", "2/3", 0.917], ["S", "1a", 0, 0, 0.5938], ["S", "1a", 0, 0, 0.7526], ["S", "1b", "1/3", "2/3", 0.2755], ["S", "1b", "1/3", "2/3", 0.4343]], "relaxed_in": "r²SCAN+rVV10", "starting_structure": "a calculated one from the Alexandria database"}, "ground_state": {"method": "r²SCAN+rVV10", "program": "dft", "energy_above_hull_meV_per_atom": 29, "magnetic_order": "ferromagnetic", "kind_of_order_is_decided_in_this_method": false}, "notes_on_the_results": {"notes": ["Every transition is moved up by 0.48 eV, which makes the least direct gap 1.38 eV, as in HSE06. The band gap in HSE06 is 0.88 eV, and without a phonon or the flip of a spin nothing is absorbed between the two.", "The transition across r²SCAN+rVV10's least direct gap, at H, is weak: its Kane energy 2|p|²/m is 0.71 eV, as a mean over polarisations (1.1 across c and 0.00 along c). The first transition at that point whose mean Kane energy is 1 eV or more lies 0.73 eV higher. But absorption is strong just above that gap, so the transition across the least direct gap doesn't describe the edge.", "Some polarisation reaches 1 per μm at 1.38 eV, and at 1.78 eV all of them do, a spread of 0.40 eV. By axis, it is first reached at 1.38 eV across c and 1.78 eV along c.", "Up to 8 eV, the mean ε₂, smoothed, has peaks of 5.1 at 1.5 eV, 6.8 at 2.3 eV, 18 at 3.4 eV and 12 at 5.1 eV.", "Light of 589 nm lies above the direct gap, so the index there is the real part of a complex one, which we haven't tested and which can change fast with the wavelength. The mean index rises by 0.0594 from 656 to 486 nm, for an Abbe number of 54.7, which doesn't count, since the crystal absorbs at or near those wavelengths.", "Sunlight (AM1.5G) offers 52.1 mA/cm² above the band gap of 0.88 eV, of which a film 500 nm thick on a mirror, with no reflection at its front, absorbs 33.8 by direct transitions. With only the radiative loss of a perfect absorber with that gap, a film's efficiency would be 18.0%.", "The remaining notes are on the crystal's structure and ground state.", "The magnetic order is undecided, since the lowest states are too close to rank with confidence.", "Calculated moments can open a gap as narrow as this crystal's in one that is really a metal, as r²SCAN's do in TaSe₂, though a real gap may also be wider."]}, "run_times": {"this_property": ["HSE06 single point with band energies (9 atoms, 98 k-points, bands at 6 k-points, spin-polarised): 90 s on 16 vCPUs (AMD EPYC).", "PBEsol+U single point (9 atoms, 25 k-points, spin-polarised): 7 s on 4 vCPUs (AMD EPYC).", "HSE06 single point (9 atoms, 98 k-points, spin-polarised): 70 s on 16 vCPUs (AMD EPYC).", "r²SCAN+rVV10 single point with independent-particle optics, 2 runs (9 atoms, 576 k-points, spin-polarised): 37 s (1 k-point for the optics, 29 empty bands) and 6.0 min (50 empty bands) on 16 vCPUs (AMD EPYC).", "Together these used 2.5 vCPU-hours."]}}